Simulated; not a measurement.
{"material": "amorphous In₈₅Si₈Mg₇ oxide", "nominal_atomic_percent": {"In": 33.93, "Mg": 2.79, "O": 60.08, "Si": 3.19}, "how_its_cells_were_made": "The learned potential PET-MAD-S 1.6 cooled 6 melts of about 100 atoms (starting temperature 3100 to 3700 K) at 69 to 210 K/ps, with its pressure corrected to DFT's, to 45% of their starting temperature, and then to 300 K in a few ps. VASP, in r²SCAN+rVV10 without spin, then relaxed each glass's atoms and volume at 0 K. Springs kept the hot anions from pairing. So fast a quench leaves more disorder than a real glass has, and the composition may really crystallise or unmix.", "cells": 6, "density": {"method": "The volume that VASP's r²SCAN+rVV10 gave after the learned potential's quench.", "known_error": "It was 4% from the measured density (root mean square) in 45 oxide glasses and dense films.", "g_per_cm3": 6.3}, "thermal_conductivity": {"method": "Calculated by the harmonic theory of Allen and Feldman, in r²SCAN+rVV10 without spin, by our plane-wave PAW DFT code. That relaxed each cell's atoms again at its volume, to 0.003 eV/Å, and found its force constants by perturbation theory, at 500 eV and Γ. They were interpolated to 4×4×4 wavevectors, with the long-ranged forces of the Born charges. A mode's diffusivity sums its couplings to the others by the heat flux, and we gave that sum's delta function a Gaussian's standard deviation of 1 to 1.1 meV, which is four spacings of the lower half of the modes. The modes have Bose–Einstein statistics, and the structure is frozen at every temperature. Anharmonicity, the long free paths of sound waves, any electrons' heat and a film's interfaces are left out.", "known_error": "It usually reads low, and it failed its check on films. For about 55 bulk oxide glasses at room temperature, it gave a median 0.8 of the measured value, and 0.65 to 1.1 for eight in ten. About a quarter of those were measured as diffusivities, which we multiplied by our own heat capacities. For 19 oxide and nitride films the median was 0.8 too, but that range was 0.5 to 1.6, and it predicted the changes between one laboratory's films no better than assuming none. In–Zn and In–Ga–Zn oxides read 0.45 to 0.75, and no oxide of Hf or Zr could be checked. Other temperatures are nearly unchecked, and the cold values can be much lower still, as Si₃N₄'s was at 100 K.", "numerical_tests": "In tests on three to fourteen oxide cells each, other k-points, a higher cutoff or HSE06 moved the value at 300 K by under 2%. Twice the atoms moved Al₂O₃'s by 2%, and SiO₂'s by −1 ± 8%. VASP's force constants, with our own sum, agreed within 3% in two cells.", "at_300_k_w_per_m_k": 0.742, "its_standard_error_over_the_cells": 0.006, "by_cell_at_300_k_w_per_m_k": {"1": 0.752, "2": 0.728, "3": 0.747, "4": 0.747, "5": 0.721, "6": 0.755}, "thermal_diffusivity_at_300_k_mm2_per_s": 0.306, "by_temperature_w_per_m_k": {"100 K": 0.42, "150 K": 0.55, "200 K": 0.639, "250 K": 0.7, "300 K": 0.742, "400 K": 0.791, "500 K": 0.818, "600 K": 0.834}}, "minimum_thermal_conductivity": {"method": "Cahill and Pohl's formula, for comparison, with the speeds of sound from Voigt's averages of VASP's r²SCAN+rVV10 elastic constants. For those a learned potential proposed how the ions follow a strain.", "known_error": "For about 75 oxides and nitrides, the value at 300 K was a median 1.0 times the measured one, and 0.7 to 1.6 for eight in ten. Such cells' Young's moduli average about a fifth under the measured ones, so the speeds are probably a tenth low.", "longitudinal_and_transverse_speeds_km_per_s": [5.01, 2.56], "at_300_k_w_per_m_k": 0.9, "at_high_temperature_w_per_m_k": 1.0}, "thermodynamics": {"method": "Our harmonic sums over the same r²SCAN+rVV10 modes of our DFT code, at constant volume.", "known_error": "They weren't checked against measurements. They leave out anharmonicity, expansion, the glass transition and the configurational entropy.", "heat_capacity_j_per_g_k": {"100 K": 0.171, "150 K": 0.249, "200 K": 0.309, "250 K": 0.353, "300 K": 0.385, "400 K": 0.425, "500 K": 0.448, "600 K": 0.461}, "vibrational_entropy_at_300_k_j_per_k_and_mole_of_atoms": 21.4, "zero_point_energy_mev_per_atom": 64.6}, "vibrations": {"method": "Our sums over the same harmonic r²SCAN+rVV10 modes and Allen–Feldman diffusivities of our DFT code, with the cells pooled. A participation ratio is 1 where all atoms share a mode's energy equally.", "known_error": "They weren't checked against measurements. In four cells of various glasses, VASP's wavenumbers agreed within about 5 cm⁻¹ (root mean square). So small a cell describes the lowest band poorly, and overstates a localised mode's participation ratio.", "columns": ["per cent of the modes", "their mean diffusivity in mm²/s", "per cent of the conductivity at 300 K", "their mean participation ratio at Γ", "per cent of the infrared intensity at Γ, by the Born charges of every cell"], "by_wavenumber_per_cm": {"0 to 100": [11.0, 0.537, 24.7, 0.25, 1.2], "100 to 200": [21.4, 0.385, 33.4, 0.32, 6.5], "200 to 300": [14.8, 0.223, 12.5, 0.34, 13.1], "300 to 400": [13.7, 0.224, 10.2, 0.28, 21.1], "400 to 500": [13.9, 0.259, 10.4, 0.29, 27.6], "500 to 600": [12.9, 0.216, 6.9, 0.25, 12.6], "600 to 700": [7.6, 0.109, 1.7, 0.11, 5.2], "700 to 800": [0.7, 0.018, 0.0, 0.03, 1.0], "800 to 900": [2.1, 0.022, 0.1, 0.04, 4.2], "900 to 1000": [1.8, 0.049, 0.1, 0.04, 6.9], "1000 to 1100": [0.2, 0.042, 0.0, 0.03, 0.5]}}, "dielectric_response": {"method": "Perturbation theory in r²SCAN+rVV10 by our DFT code, on a shifted 2×2×2 mesh, with the ions' part from the harmonic modes at Γ. One soft mode can dominate that part in a cell, so these are medians over every cell.", "known_error": "These weren't themselves checked against measurements. In 356 oxide cells both constants were a median 2% above those of a method in VASP, whose static constant erred by about 25% against measured oxides. That one was 1.6 to 1.8 times too high for five of nine films with much La or Zr, and only 0.4 to 0.6 of the four highest measured constants, those of Nb₂O₅, SrTa₂O₆, LaLuO₃ and a bismuth borate.", "electronic_dielectric_constant": 4.16, "static_dielectric_constant": 13.6, "mean_born_charges_e": {"In": 3.21, "Mg": 2.06, "O": -2.08, "Si": 3.26}}, "notes_on_the_results": {"remarks": ["1 of the 6 melts showed Bragg peaks at first, and ended amorphous only when cooled again, faster."]}, "run_times": ["r²SCAN+rVV10 relaxation, perturbation theory with a field and Allen–Feldman sums in our DFT code, 6 runs (100 to 101 atoms): 605 to 736 s each on 16 vCPUs (AMD EPYC)."]}